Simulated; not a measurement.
{"series": "Ni(CH3CH(CH2)NCHCHNCH(CH3)CH3)(iPr-dad)* (iPr-dad is 1,4-diisopropyl-1,4-diazabutadiene, C8H16N2), on the clean faces of conductors", "what_changes": "the face", "about": "These values are gathered from the members' own records, and the series may have further members that aren't given here. A pair of members is compared in the methods that have both. The methods disagree on it if two put it in opposite orders, each by more than any stated margin, and it's otherwise too close to tell if one is within that margin. Signs are counted likewise. A percentage is null where the mean size is within the margin. Agreement between methods doesn't show that they're right.", "quantities": [{"quantity": "the energy of Ni(solid) + 16 CH4(g) + 4 NH3(g) → Ni(CH3CH(CH2)NCHCHNCH(CH3)CH3)(iPr-dad)* + 22.5 H2(g), in eV", "methods_and_checks": ["Plane-wave PAW DFT. rev-vdW-DF2 made the structures and vibrations, from starts that learned potentials proposed, and r²SCAN+rVV10, optB88-vdW and RPBE are single points on those structures. optB88-vdW is close kin to rev-vdW-DF2, so their agreement shows little, and RPBE has no dispersion, so it binds large fragments too weakly. A star marks what is adsorbed. Each fragment is alone in its cell on a clean face, where a film that grows is crowded and rough. Energies are electronic, with no zero-point energy unless they say so. Against 9 binding energies of H, O and small molecules on Ru, Rh and Ir, derived from measurements, the mean absolute error was 0.33 eV (29% of the mean size) in rev-vdW-DF2, 0.49 (43%) in r²SCAN+rVV10, 0.33 (29%) in optB88-vdW and 0.29 (25%) in RPBE. In rev-vdW-DF2, all of them were too strong. RPBE's error is mostly that of NH₃ and two alkanes, which it binds too weakly or not at all. In rev-vdW-DF2, 7 differences between them of over 0.2 eV (0.61 on average) were 25% off, and 100% had the right sign. So rev-vdW-DF2 missed our pass mark (0.2 eV and 25%, with differences under 50% off and 85% right in sign). Trends between faces are barely tested. No measured case had a halogen, a precursor or a large ligand, or was on Mo or a compound. In all 26 whole reactions that were checked against tabulated enthalpies (of metal halides, carbonyls and RuO₄), all four methods put the way from the gaseous precursor to the film too far uphill, by a mean 1.6 to 1.9 eV a molecule (47% to 57% of the mean size). Their spread doesn't show this error, and how it's shared among the steps is unknown."], "members": [{"member": "NiAl(100)", "rev-vdW-DF2": 9.48, "r²SCAN+rVV10": 11.14, "optB88-vdW": 8.89, "RPBE": 16.58}, {"member": "δ-Ni₂Si(100)", "rev-vdW-DF2": 12.91, "r²SCAN+rVV10": 14.57, "optB88-vdW": 12.51, "RPBE": 19.95}], "agreement": {"margin": 0.05, "all methods but RPBE": {"on_each_member's_sign": {"agree": 2, "disagree": 0}, "on_each_pair's_order": {"agree": 1, "disagree": 0}}, "all methods": {"on_each_member's_sign": {"agree": 2, "disagree": 0}, "on_each_pair's_order": {"agree": 1, "disagree": 0}}, "r²SCAN+rVV10 against rev-vdW-DF2": {"on_each_member's_sign": {"agree": 2, "disagree": 0}, "on_each_pair's_order": {"agree": 1, "disagree": 0}, "mean_difference": 1.66, "mean_absolute_difference_as_percent_of_the_mean_size": 14.8, "mean_absolute_difference_in_changes_between_members_as_percent_of_their_mean_size": 0.0}, "optB88-vdW against rev-vdW-DF2": {"on_each_member's_sign": {"agree": 2, "disagree": 0}, "on_each_pair's_order": {"agree": 1, "disagree": 0}, "mean_difference": -0.495, "mean_absolute_difference_as_percent_of_the_mean_size": 4.4, "mean_absolute_difference_in_changes_between_members_as_percent_of_their_mean_size": 5.5}, "RPBE against rev-vdW-DF2": {"on_each_member's_sign": {"agree": 2, "disagree": 0}, "on_each_pair's_order": {"agree": 1, "disagree": 0}, "mean_difference": 7.07, "mean_absolute_difference_as_percent_of_the_mean_size": 63.2, "mean_absolute_difference_in_changes_between_members_as_percent_of_their_mean_size": 1.7}}}]}